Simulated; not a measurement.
{"formula": "LaCuPb", "space_group": "P6_3/mmc", "property": "optical response and colour of a metal", "method": {"name": "r²SCAN", "program": "dft", "known_error": "In our tests on 21 metals, its reflectance near 633 nm missed the measured one by 4 percentage points in the median, but by 19 to 28 in copper, TiN and AuAl₂, and in an earlier test by 38 in VN."}, "notes": ["The spectrum is that of independent particles, without local fields or spin–orbit coupling. The free electrons' damping isn't calculated, but taken as 0.1 eV. The transitions between bands are smeared by 0.1 eV, and their lifetimes, which would smooth peaks and dips, are left out.", "A reflectance is a flat surface's at normal incidence, and the colour is that of its mirror reflection in daylight. They and ε are means over polarisations. The film is free-standing and has that mean ε, and the sunlight is AM1.5G. The sphere is far smaller than the wavelength, and a value for a range is a mean over photon energy. The dip is the lowest clear local minimum from 390 to 750 nm, and its place is only rough.", "r²SCAN puts the filled d bands of Cu too high, so any transitions from them begin too low, in a true metal by some tenths of an eV. r²SCAN misplaces the f levels of La, so the transitions from or to them are unreliable.", "The lowest plasmon is taken as the first energy at which ε₁ rises through zero with an ε₂ under 2, or under 5 if that zero is sharp. The strongest peak of energy loss can lie far higher. Over 8 eV ε₁ often grazes zero, so the plasmon can be many eV wide, and another zero could have counted. Its energy hasn't been tested against measurement.", "The remaining notes are on the crystal's structure and ground state.", "A real form can lie above another if it is made at high pressure or temperature. DFT can also misrank two forms, as r²SCAN puts rutile above anatase, and hcp Co above bcc."], "structure": {"cell": {"a": 4.641, "c": 8.328}, "sites": [["La", "2a", 0, 0, 0], ["Cu", "2c", "1/3", "2/3", 0.25], ["Pb", "2d", "1/3", "2/3", 0.75]], "relaxed_in": "r²SCAN", "starting_structure": "a calculated one from the Materials Project"}, "values": {"unscreened_plasma_energy_of_free_electrons_eV": 2.01, "least_unscreened_plasma_energy_over_polarisations_eV": 1.4, "polarisation_of_plasmon_and_onset": "across c", "lowest_plasmon_eV": 11.4, "interband_onset_eV": null, "reflectance_percent": {"450 nm": 42, "550 nm": 45, "633 nm": 45, "650 nm": 47}, "permittivity_at_633_nm": {"ε1": 1.9, "ε2": 14}, "dip_in_reflectance": {"wavelength_nm": 410, "reflectance_percent": 40}, "interband_ε2": {"0.5 eV": 9.1, "0.75 eV": 12, "1 eV": 43, "1.25 eV": 35, "1.5 eV": 28, "2 eV": 13, "3 eV": 11, "5 eV": 9.2}, "colour_CIELAB": {"L*": 72, "a*": -1, "b*": 2, "C*": 3}, "sunlight_absorbed_by_an_opaque_piece_percent": 49, "daylight_through_a_10_nm_film_percent": 31, "width_of_hyperbolic_range_eV": 0.0, "absorption_of_a_small_sphere_in_water_um2_per_um3": {"400 to 700 nm": 16, "700 to 1350 nm": 4.9}, "mean_interband_ε2_from_800_to_2500_nm": 27}, "ground_state": {"method": "r²SCAN", "program": "dft", "energy_above_hull_meV_per_atom": 33, "magnetic_order": "none"}, "notes_on_the_results": {"notes": ["The free electrons' plasma energy is 2.01 eV (2.2 across c and 1.4 along c). The plasmon is given for light polarised across c, where the crystal conducts best. That polarisation's ε₁ first rises through zero at 0.41 eV, but with an ε₂ of 17 that is too damped to count as a plasmon. The lowest zero that is sharp, or has little loss, is the plasmon at 11.40 eV.", "Up to 8 eV, the mean ε₂ of the transitions between bands has a local peak of 45 at 1.1 eV. For light polarised across c, the ε₂ of the transitions between bands is already over 1 at 0.3 eV, the lowest energy that is looked at, so no onset is given. A clear window, in which it stays under 1 just above the plasmon, is looked for only where the plasmon lies under 5 eV.", "At 633 nm, depending on the polarisation, it reflects 46% across c and 43% along c, a contrast of 3 points.", "The absorption of a small sphere of it in water has no strong, clear peak between 0.5 and 5 eV, but rises to 61 μm² per μm³ by 5 eV. The sphere's plasmon needs ε₁ near −3.5 and a small ε₂.", "From 4.21 eV to 4.68 eV, ε₁ is negative for one polarisation and positive for another, and that is the widest of several such stretches. But to count as hyperbolic it has to be larger in size than ε₂ in both, and no such range is 0.05 eV wide. Within that stretch it comes nearest at 4.47 eV, where ε is 1.4 + 11i across c and −1.3 + 11i along c.", "The remaining notes are on the crystal's structure and ground state.", "The crystal lies 33 meV per atom above another structure of this formula, one from Alexandria in space group F-43m.", "Spin–orbit coupling takes the ground state's density of states at the Fermi level from 0.16 to 0.19 per eV per atom."]}, "run_times": {"this_property": ["r²SCAN single point with independent-particle optics (6 atoms, 600 k-points, 68 empty bands): 15 min on 4 vCPUs (AMD EPYC)."]}}